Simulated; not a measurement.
{"formula": "CsBr", "space_group": "Pm-3m", "property": "an insulator's quasiparticle gap, as photoemission measures it", "method": {"name": "G₀W₀, starting from the crystal as relaxed in r²SCAN+rVV10", "program": "dft", "settings": {"start": "PBE"}, "as_run": ["G₀W₀ from PBE, by the DFT code, on the structure that r²SCAN+rVV10 relaxed in the DFT code, with the screening's full dependence on frequency and without spin–orbit coupling or phonons."], "by_quantity": ["band gap, least direct gap: G₀W₀ from PBE"], "in_general": "One step of many-body perturbation theory corrects a starting functional's band edges for screened exchange and correlation. Excitons, phonons and spin–orbit coupling, which usually lower absorption edges, are left out. Started from r²SCAN it averaged 0.1 eV above 24 simple solids' measured gaps, and started from HSE06 0.3, scattering by 0.2. From r²SCAN, shallow filled d levels left gaps too narrow, by 1.4 eV in CuCl and 0.5 in ZnO, probably partly because our basis is incomplete. The DFT code calculates the quasiparticle levels. Our own scripts extrapolate them in plane waves and k-points, interpolate the corrections onto the crystal's denser bands, and for heavy atoms may estimate spin–orbit coupling from its effect in r²SCAN.", "caveats": ["One step of GW depends on its start. From PBE it usually leaves gaps too narrow, most with shallow filled d levels, or where it more than doubles PBE's gap."]}, "notes": ["G₀W₀ from PBE, by the DFT code, on the structure that r²SCAN+rVV10 relaxed in the DFT code, with the screening's full dependence on frequency and without spin–orbit coupling or phonons."], "structure": {"cell": {"a": 4.261}, "sites": [["Cs", "1a", 0, 0, 0], ["Br", "1b", 0.5, 0.5, 0.5]], "relaxed_in": "r²SCAN+rVV10", "starting_structure": "a measured one from the Crystallography Open Database"}, "values": {"band_gap_by_G₀W₀_from_PBE_in_eV": 7.08, "least_direct_gap_by_G₀W₀_from_PBE_in_eV": 7.08, "excess_of_the_least_direct_gap_over_the_band_gap_by_G₀W₀_from_PBE_in_eV": 0}, "notes_on_the_results": {"notes": ["Band gap by G₀W₀: 7.08 eV, direct, at Γ. Other k-points, in another valley or along a flat band, lie so near an edge in energy that whether the gap is direct is too close to tell. Taken at face value, the valence band is 0.03 eV lower at M than at Γ.", "In PBE, G₀W₀'s two edge states lie 4.60 eV apart. With bare exact exchange in place of PBE's exchange and correlation they would lie 12.3 eV apart, so screening takes back 5.2 eV. The quasiparticles' weights Z are 0.80 at the top and 0.85 at the bottom.", "Convergence: 128 k-points, with the screening and the empty bands cut off at 100 eV, give an unconverged 6.76 eV. Extrapolating the mesh, from 32 and 128 points, changes that by +0.01 eV. Extrapolating the basis, by runs with harder PAW files and cutoffs of up to 400 eV on a coarser mesh, and by a remainder that is fitted to higher cutoffs in small cells, changes it by +0.32 eV. The numerical error is about ±0.06 eV, mostly from the basis.", "Spin–orbit coupling narrows r²SCAN's gap by 0.18 eV."], "on_the_method": {"caveats": ["The numerical error is about ±0.06 eV, mostly from the basis."], "uncertainty_of_the_calculation": {"band gap": "0.06 eV"}}}, "run_times": {"this_calculation": ["G₀W₀@PBE quasiparticle energies with their ground state, 6 runs (2 atoms): from 3 s (2×2×2 k-mesh, 184 bands, 100 eV screening cutoff) to 3.0 min (2×2×2 k-mesh, 1,418 bands, 400 eV screening cutoff) on 4 vCPUs (AMD EPYC), summing to 4.1 min.", "r²SCAN+rVV10 single point with band energies (2 atoms, 108 k-points, bands at 10 k-points): 1 s on 4 vCPUs (AMD EPYC).", "r²SCAN single point, 2 runs (2 atoms): 1 s (108 k-points) and 1 s (500 k-points) on 4 vCPUs.", "r²SCAN single point with band energies, 2 runs (2 atoms, 108 k-points): 1 s (bands at 2 k-points) and 3 s (bands at 48 k-points) on 4 vCPUs.", "r²SCAN+SOC single point with band energies (2 atoms, 108 k-points, with a search for the band edges over many further k-points): 8 s on 4 vCPUs (Intel Xeon).", "Together these used 18 vCPU-minutes."]}}